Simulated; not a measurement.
{"formula": "TlSbSeS", "space_group": "P-1", "property": "electric field gradients and quadrupole couplings", "method": {"name": "r²SCAN+rVV10", "program": "our DFT code", "known_error": "In our tests on 74 crystals, 83 quadrupole couplings of various elements lay typically 10% from the measured ones, and within 25% four times in five, though small ones can be far off."}, "notes": ["The gradients are for atoms at rest. Vzz is the tensor's principal value of largest size. A coupling is the size of eQVzz/h, for the isotope's tabulated quadrupole moment Q (Stone, IAEA, INDC(NDS)-0833, 2021).", "Spin–orbit coupling is left out, which can move the gradients at and beside Tl and Sb. In our tests it moved some heavy elements' by next to nothing, and Bi's in Bi₂Se₃ by over half.", "We haven't compared a gradient at Tl with measurement, so the known error doesn't cover it.", "The remaining notes are on the crystal's structure and ground state.", "Without spin–orbit coupling, a narrow gap in r²SCAN+rVV10 of a compound of Sb, Te, Hg or Tl can be too wide as well as too narrow."], "caution": "Some of these results are doubtful; see the notes after them.", "structure": {"cell": {"a": 6.14, "b": 6.333, "c": 7.06, "alpha": 72.11, "beta": 59.8, "gamma": 81.96}, "sites": [["Tl", "2i", 0.1156, 0.3692, 0.2161], ["Sb", "2i", 0.3737, 0.0979, 0.7585], ["Se", "2i", 0.2147, 0.839, 0.2501], ["S", "2i", 0.4432, 0.733, 0.6814]], "relaxed_in": "r²SCAN+rVV10", "starting_structure": "a calculated one, made by putting other elements into a structure from the Materials Project or the Crystallography Open Database and relaxing it with the learned potential PET-OMat"}, "values": {"sites": {"Tl": {"Vzz_1e21_V_per_m2": 6.35, "asymmetry": 0.49}, "Sb": {"Vzz_1e21_V_per_m2": -23.3, "asymmetry": 0.53, "Vzz_axis": "at 57° to its shortest bond (to S)", "isotope": "121Sb", "quadrupole_coupling_size_MHz": 305, "highest_NQR_line_MHz": 87.3}, "Se": {"Vzz_1e21_V_per_m2": 25.2, "asymmetry": 0.56}, "S": {"Vzz_1e21_V_per_m2": -10.5, "asymmetry": 0.84, "isotope": "33S", "quadrupole_coupling_size_MHz": 17.6, "highest_NQR_line_MHz": 9.79}}}, "ground_state": {"method": "r²SCAN+rVV10", "program": "our DFT code", "energy_above_hull_meV_per_atom": 15, "magnetic_order": "none"}, "repeats": [{"of": "a calculation of field gradients", "report": ["Electric field gradients at Sb, by VASP in r²SCAN+rVV10, for the crystal at rest. Vzz is the tensor's principal value of largest size, in 10²¹ V/m², and η its asymmetry. C_Q is the size of eQVzz/h, for ¹²¹Sb, which has spin 5/2 and Q = −543 mb. Every atom is held where it was in our DFT code's calculation of the field gradients.", "Sb: Vzz = −23.2 at 57° to its shortest bond (to S) and η = 0.52, so ¹²¹Sb has C_Q = 305 MHz and its highest NQR line at 87.2 MHz.", "Vzz at other sites: Tl +4.83, Se +24.5, S −10.2 (with η = 0.84, so of unsure sign).", "Spin–orbit coupling is left out, which can move the gradients at and beside Tl and Sb.", "In our tests in r²SCAN, gradients of over 10²¹ V/m² differed between the two codes by 2.5% in the median, and by 14% or more at one site in ten.", "The number of sites follows from the structure, which the repeat holds, so it isn't checked."]}], "notes_on_the_results": {"notes": ["By Löwdin's projections, Sb's p orbital along the axis of Vzz holds 0.99 electrons, and the two across it 0.76 each on average. These counts move charge from anions to cations, so they compare only between sites with like neighbours, and to about 0.03 electron. In our tests such counts followed large changes of a gradient, but not always those of about 10%.", "Where the asymmetry is near 1, Vzz's sign and axis say little."]}, "run_times": {"this_property": ["Our DFT code, r²SCAN+rVV10 single point with electric field gradients (8 atoms, 180 k-points): 16 s on 16 vCPUs (Intel Xeon).", "Our DFT code, r²SCAN+rVV10 single point (8 atoms, 180 k-points): 22 s on 16 vCPUs (Intel Xeon).", "Together these used 10 vCPU-minutes."]}}